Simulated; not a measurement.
{"formula": "Ni2VTe3", "space_group": "P2_1/m", "property": "band gap", "method": {"name": "HSE06, without phonons or spin–orbit coupling", "program": "dft", "known_error": "In our tests HSE06 left no gap in two magnets that are measured to have one of about 1 eV or more."}, "notes": ["The calculation keeps the crystal's symmetry, so it could miss a gap that needs orbitals or charges to order, or atoms to pair.", "The remaining notes are on the crystal's structure and ground state.", "r²SCAN+rVV10 can give a metal moments that are too large, or that the real one lacks, and can choose the wrong order."], "values": {"band_gap_eV": 0.0}, "structure": {"cell": {"a": 7.428, "b": 3.706, "c": 10.075, "beta": 108.17}, "sites": [["Ni", "2e", 0.0437, 0.25, 0.435], ["Ni", "2e", 0.5913, 0.25, 0.0871], ["V", "2e", 0.2057, 0.25, 0.6995], ["Te", "2e", 0.5723, 0.25, 0.8317], ["Te", "2e", 0.722, 0.25, 0.4913], ["Te", "2e", 0.9456, 0.25, 0.1722]], "relaxed_in": "r²SCAN+rVV10", "starting_structure": "a calculated one, made by putting other elements into a structure from the Materials Project or the Crystallography Open Database and relaxing it with the learned potential PET-OMat"}, "ground_state": {"method": "r²SCAN+rVV10", "program": "dft", "energy_above_hull_meV_per_atom": 1, "band_gap_eV": 0.0, "band_gap_with_spin_orbit_eV": 0.0, "magnetic_order": "antiferromagnetic"}, "run_times": {"this_property": ["HSE06 single point with band energies, 2 runs (24 atoms, 30 k-points, bands at 11 k-points, spin-polarised): 2.4 to 3.5 min each on 32 vCPUs (AMD EPYC).", "PBEsol+U single point, 6 runs (24 atoms, 6 k-points, spin-polarised): 12 to 44 s each on 4 vCPUs (AMD EPYC), summing to 2.5 min.", "PBEsol+U search for the lowest filling of the orbitals (24 atoms, 6 k-points, spin-polarised, light settings): 60 s on 4 vCPUs (AMD EPYC).", "Together these used 3.4 vCPU-hours."]}}